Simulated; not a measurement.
{"formula": "YSc6Zr", "space_group": "P-6m2", "property": "Bader charges", "method": {"name": "r²SCAN, with Bader's analysis of the density", "program": "our DFT code", "known_error": "In our tests on over 100 crystals, our DFT code's and VASP's mean charges of an element differed by 0.01 e in the median, and by about 0.3 e at most, in perchlorates, where our DFT code's match a calculation with all the electrons."}, "notes": ["Sites are numbered by element in the order of the structure's list, and are given only where an element's atoms differ by 0.05 e or more.", "A Bader charge is not an oxidation state: in a salt it's usually smaller, and in an alloy it also counts how the atoms share the space.", "Our own script averages the atoms' charges, and gives any maximum of the density on a bond between two like atoms of a non-metal or metalloid to those atoms.", "Electrons between the atoms, as in an electride, count as an atom's unless the density has a maximum there.", "The remaining notes are on the crystal's structure and ground state.", "r²SCAN can give a metal moments that are too large, or that the real one lacks, and can choose the wrong order."], "values": {"mean_charges_e": {"Y": -0.16, "Sc": 0.59, "Zr": -3.12}, "charges_of_unlike_sites_e": {"Sc1": 0.62, "Sc2": 0.56}, "mean_basin_volumes_Å3": {"Y": 30.1, "Sc": 19.9, "Zr": 52.8}, "electrons_outside_the_atoms_per_formula_unit": 0.28}, "structure": {"cell": {"a": 6.666, "c": 5.319}, "sites": [["Y", "1a", 0, 0, 0], ["Sc", "3j", 0.4988, 0.5012, 0], ["Sc", "3k", 0.8296, 0.1704, 0.5], ["Zr", "1d", "1/3", "2/3", 0.5]], "relaxed_in": "r²SCAN", "starting_structure": "a calculated one from the Alexandria database"}, "ground_state": {"method": "r²SCAN", "program": "our DFT code", "energy_above_hull_meV_per_atom": 41, "magnetic_order": "ferromagnetic"}, "notes_on_the_results": {"notes": ["The density has maxima away from the nuclei, whose 0.28 electrons per formula unit belong to no atom."]}, "run_times": {"this_property": ["Our DFT code, r²SCAN single point with Bader charges (8 atoms, 640 k-points, spin-polarised): 2.2 min on 4 vCPUs (AMD EPYC)."]}}